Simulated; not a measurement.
{"material": "amorphous SiO₂/largely crystalline HfO₂ with an oxide layer of 75% Tb and 25% Pr", "family": "dipole layers between amorphous silica and largely crystalline hafnia", "design": {"dopant": "Pr", "codopant": "Tb", "share": 75}, "added_cations_1e14_per_cm2": {"Pr": 1.81, "Tb": 5.44}, "method": "Learned potentials made this structure. NEP89 quenched the two films, and PET-MAD relaxed them, and then, with every mass set to 25 u, melted the middle of the stack at 5000 K, held it at 3200 K for 4.5 ps, cooled it to 1400 K in 9 ps and then to 100 K, and relaxed it. r²SCAN in our DFT code at 500 eV (PAW, Γ point, dipole correction) then relaxed it for up to 12 steps, towards 0.12 eV/Å. Atoms tagged 0 stayed where the potentials put them, and those tagged 2 moved as one body. The undoped stacks' and crystalline oxides' values were calculated beforehand in our DFT code, with the same PAW files. A threshold shift is the vacuum step of a blank, which is the same stack with a layer of HfO₂, less this stack's. The learned potential is poor for open 4f shells, so it melted La in place of Pr, and only the DFT relaxation tells the two apart. There Pr is trivalent, with its 4f electrons held in the core, so their levels are left out of the gap. The learned potential is poor for open 4f shells, so it melted Y in place of Tb, and only the DFT relaxation tells the two apart. There Tb is trivalent, with its 4f electrons held in the core, so their levels are left out of the gap.", "check_against_measurements": "This method missed its check: for six elements, differences between mean shifts were 0.32 V off, where 0.25 was allowed and predicting no change gives 0.44. That supports a large change's direction, and not its size. The other quantities are unchecked. No measured shift was compared for Pr. No measured shift was compared for Tb.", "limits": "There is no silicon channel, gate metal or fixed charge, and the layer was put at the interface by hand. The potentials have no explicit long-range electrostatics. PET-MAD's energies favour large dipoles more than r²SCAN's do, so it probably exaggerates differences between layers. The slab's free faces can set its gap. The melt's height is fixed by an assumed volume for each oxide, which the added thickness mostly repeats.", "note": "This is one small glass. Its step scatters from glass to glass by 0.6 to 1.2 V, depending on the layer, so only the mean of many is a prediction. A state's shares are as our DFT code divides it among the atoms, and another division would give other shares.", "caution": "Some of these results are doubtful; see the notes after them.", "zero_of_the_shifts": "The blank only adds HfO₂ to HfO₂, which should shift nothing, yet its vacuum step lies 0.26 ± 0.05 V from that of the stack with no layer, for an unknown cause. So the zero of these shifts is unsure by about that much, and those from the blank were mostly more negative than the measured ones.", "threshold_shift_of_all_cells_V": {"mean": -0.464, "standard_error": 0.074, "cells": 128, "mean_from_the_stack_with_no_layer": -0.199}, "r2SCAN": {"vacuum_step_hafnia_less_silica_eV": -1.482, "slab_gap_eV": 4.029, "highest_filled_state_shares": {"O": 0.94, "Si": 0.02, "Hf": 0.0, "Tb": 0.02, "Pr": 0.01}, "lowest_empty_state_shares": {"O": 0.39, "Si": 0.0, "Hf": 0.6, "Tb": 0.01, "Pr": 0.0}, "threshold_shift_V": -0.107, "largest_force_left_eV_per_angstrom": 0.151, "dopants": {"Pr": {"effective_coordination_number": 5.82, "oxygen_bond_angstrom": 2.435, "share_of_its_oxygens_on_Si": 0.5, "share_of_its_oxygens_on_Hf": 0.67}, "Tb": {"effective_coordination_number": 5.2, "oxygen_bond_angstrom": 2.259, "share_of_its_oxygens_on_Si": 0.5, "share_of_its_oxygens_on_Hf": 0.62}}, "Si_O_Si_bridges": 42, "oxygens_on_one_Si": 13, "O_O_bonds": 0}, "structure_from_the_learned_potentials": {"cell_angstrom": [10.5, 10.5, 29.0], "elements": "O Si O O Si O O O O O O O Si Si O O Si Si O O Si O O O O O O Si Si O Si Si O Si Si Si O Si O O O Si Si O O O O O Si Si O O Si Si O O O O O O Si O O O O Si O O O O Si O O O O Hf O O Hf O O O O O O O Hf O O O O O O Hf O O O O Hf O O O Hf Hf O O Hf Hf O O O O O O O O Hf O Hf O Hf Hf O Hf O Hf O Hf O Hf Hf O Hf O O Hf O Hf Hf O O Hf O Hf Tb Pr Tb Tb O O O O O Tb Tb O Tb O O O Pr O O O", "tags": "11101010001001110000010010011111101100010101111100010010000101001011001012222211221111222121212211221211112221111112122212222121211121212221121111111111111111111111", "positions_angstrom": [[2.106, 5.803, 9.75], [4.505, 7.451, 13.354], [0.063, 1.226, 9.971], [10.174, 3.996, 5.147], [9.33, 0.212, 10.142], [6.128, 1.006, 5.625], [5.756, 1.608, 10.158], [4.032, 7.667, 8.248], [0.287, 7.834, 7.463], [8.171, 8.088, 7.812], [7.101, 3.258, 11.788], [9.475, 1.37, 5.538], [5.433, 10.312, 6.519], [2.736, 4.416, 9.313], [9.685, 9.111, 9.784], [9.092, 0.169, 11.754], [9.619, 8.668, 8.212], [2.504, 10.096, 6.781], [2.319, 4.42, 5.525], [2.261, 8.677, 5.978], [0.765, 8.012, 5.918], [6.836, 7.02, 9.866], [1.303, 0.606, 6.408], [10.314, 9.224, 5.308], [7.179, 8.98, 11.487], [5.412, 8.695, 6.202], [7.575, 3.194, 5.449], [3.289, 2.97, 11.794], [6.104, 2.025, 11.713], [3.704, 3.989, 10.61], [6.029, 8.113, 10.794], [1.006, 2.894, 13.45], [9.925, 3.958, 9.816], [4.936, 7.294, 6.944], [8.25, 2.431, 16.743], [0.667, 2.657, 10.417], [6.409, 2.52, 7.751], [6.594, 1.3, 8.812], [6.242, 6.45, 7.391], [1.652, 3.205, 9.244], [8.523, 5.543, 8.371], [7.766, 10.106, 12.498], [10.264, 0.127, 6.192], [8.06, 0.882, 9.388], [0.121, 3.121, 12.013], [7.981, 5.692, 13.646], [5.305, 7.25, 11.97], [4.939, 9.077, 10.069], [9.132, 2.937, 5.855], [0.816, 5.0, 5.779], [6.099, 10.469, 8.002], [3.201, 6.489, 13.345], [6.217, 2.586, 6.126], [9.75, 4.507, 8.244], [2.482, 3.621, 13.098], [9.269, 3.171, 7.459], [0.504, 5.069, 7.377], [4.152, 6.164, 6.068], [0.719, 6.55, 5.215], [2.533, 8.568, 10.611], [3.755, 4.588, 6.298], [4.596, 2.22, 12.365], [2.544, 9.824, 8.373], [3.454, 4.271, 7.862], [0.952, 8.526, 12.964], [7.463, 6.754, 8.384], [8.027, 4.009, 16.199], [0.358, 3.706, 14.665], [3.888, 0.28, 6.378], [4.923, 3.544, 5.8], [3.464, 8.782, 9.316], [9.679, 10.195, 7.655], [7.864, 7.435, 15.882], [2.781, 2.475, 21.833], [0.055, 2.467, 22.028], [4.185, 7.716, 22.323], [2.813, 0.718, 23.784], [8.065, 0.718, 23.784], [0.827, 7.738, 17.128], [6.532, 0.012, 19.643], [0.049, 5.963, 22.032], [8.059, 4.217, 23.799], [9.633, 2.69, 17.684], [4.134, 4.262, 20.118], [8.192, 9.387, 13.881], [1.413, 1.567, 18.834], [9.432, 4.214, 22.324], [2.809, 4.215, 23.794], [0.374, 0.712, 23.843], [2.796, 7.707, 16.278], [2.772, 5.961, 21.836], [5.26, 4.69, 15.821], [8.022, 5.961, 21.838], [8.716, 6.1, 19.538], [8.032, 2.477, 21.838], [0.056, 9.461, 22.024], [3.766, 0.558, 20.134], [1.503, 3.885, 19.76], [1.523, 2.466, 23.416], [8.062, 7.714, 23.789], [9.879, 6.349, 17.942], [5.62, 7.721, 23.853], [6.948, 5.806, 15.238], [8.075, 9.508, 15.991], [1.077, 1.353, 13.902], [4.29, 2.219, 18.124], [4.185, 4.218, 22.323], [6.774, 2.469, 23.42], [5.301, 9.466, 22.031], [10.238, 9.044, 15.876], [9.431, 0.75, 20.175], [1.787, 7.347, 19.087], [1.396, 9.526, 18.017], [9.414, 4.278, 20.168], [6.663, 0.773, 12.622], [0.37, 7.715, 23.848], [10.3, 2.506, 19.622], [5.625, 0.718, 23.846], [9.437, 7.712, 22.32], [5.618, 4.217, 23.852], [8.227, 9.494, 19.729], [4.191, 0.719, 22.319], [2.81, 7.714, 23.791], [6.769, 5.966, 23.423], [5.306, 2.47, 22.03], [5.489, 0.526, 18.16], [5.298, 5.969, 22.037], [2.804, 9.201, 19.481], [2.779, 9.465, 21.835], [5.595, 6.387, 19.783], [2.565, 5.533, 19.197], [5.295, 7.028, 14.732], [1.522, 9.462, 23.416], [9.451, 7.836, 20.249], [8.031, 9.465, 21.836], [3.013, 2.403, 19.695], [0.368, 4.213, 23.85], [9.442, 0.714, 22.318], [6.772, 9.466, 23.418], [4.12, 9.502, 17.99], [7.07, 7.629, 19.485], [1.518, 5.961, 23.42], [4.134, 7.736, 20.226], [4.101, 9.19, 15.852], [9.779, 7.501, 13.92], [0.779, 0.651, 16.404], [10.381, 4.703, 16.481], [1.686, 6.796, 11.625], [0.519, 6.494, 15.462], [6.974, 5.082, 19.03], [6.044, 10.007, 16.37], [10.214, 6.19, 12.188], [6.908, 2.074, 17.591], [8.824, 4.574, 11.86], [5.609, 3.926, 17.777], [2.877, 0.089, 15.552], [3.272, 5.714, 15.52], [8.641, 9.679, 17.848], [8.666, 1.154, 15.838], [2.145, 1.909, 11.275], [2.252, 10.219, 12.68], [4.143, 9.0, 13.716], [2.01, 5.047, 17.306], [4.427, 5.917, 18.232]]}, "structure_after_r2SCAN": {"cell_angstrom": [10.5, 10.5, 29.0], "elements": "O Si O O Si O O O O O O O Si Si O O Si Si O O Si O O O O O O Si Si O Si Si O Si Si Si O Si O O O Si Si O O O O O Si Si O O Si Si O O O O O O Si O O O O Si O O O O Si O O O O Hf O O Hf O O O O O O O Hf O O O O O O Hf O O O O Hf O O O Hf Hf O O Hf Hf O O O O O O O O Hf O Hf O Hf Hf O Hf O Hf O Hf O Hf Hf O Hf O O Hf O Hf Hf O O Hf O Hf Tb Pr Tb Tb O O O O O Tb Tb O Tb O O O Pr O O O", "tags": "11101010001001110000010010011111101100010101111100010010000101001011001012222211221111222121212211221211112221111112122212222121211121212221121111111111111111111111", "positions_angstrom": [[1.976, 5.789, 9.593], [4.324, 7.474, 13.085], [0.115, 1.134, 9.835], [10.174, 3.996, 5.147], [9.331, 0.209, 10.087], [6.128, 1.006, 5.625], [5.712, 1.624, 10.134], [4.032, 7.667, 8.248], [0.287, 7.834, 7.463], [8.171, 8.088, 7.812], [6.975, 3.367, 11.723], [9.475, 1.37, 5.538], [5.433, 10.312, 6.519], [2.676, 4.412, 9.267], [9.682, 9.099, 9.786], [9.06, 0.263, 11.701], [9.619, 8.668, 8.212], [2.504, 10.096, 6.781], [2.319, 4.42, 5.525], [2.261, 8.677, 5.978], [0.765, 8.012, 5.918], [6.823, 7.044, 9.834], [1.303, 0.606, 6.408], [10.314, 9.224, 5.308], [7.161, 9.128, 11.27], [5.412, 8.695, 6.202], [7.575, 3.194, 5.449], [3.191, 3.013, 11.806], [6.01, 2.119, 11.672], [3.564, 4.064, 10.643], [6.025, 8.169, 10.691], [0.776, 2.915, 13.286], [9.961, 3.897, 9.762], [4.936, 7.294, 6.944], [7.951, 2.327, 16.386], [0.637, 2.601, 10.253], [6.409, 2.52, 7.751], [6.594, 1.3, 8.812], [6.242, 6.45, 7.391], [1.692, 3.122, 9.152], [8.523, 5.543, 8.371], [7.68, 10.203, 12.351], [10.264, 0.127, 6.192], [8.066, 0.917, 9.366], [0.067, 2.939, 11.799], [7.829, 5.773, 13.525], [5.342, 7.288, 11.871], [4.928, 9.135, 10.003], [9.132, 2.937, 5.855], [0.816, 5.0, 5.779], [6.099, 10.469, 8.002], [3.038, 6.498, 12.984], [6.217, 2.586, 6.126], [9.75, 4.507, 8.244], [2.29, 3.653, 13.105], [9.269, 3.171, 7.459], [0.504, 5.069, 7.377], [4.152, 6.164, 6.068], [0.719, 6.55, 5.215], [2.545, 8.62, 10.597], [3.755, 4.588, 6.298], [4.537, 2.351, 12.386], [2.544, 9.824, 8.373], [3.454, 4.271, 7.862], [0.716, 8.579, 12.753], [7.463, 6.754, 8.384], [7.679, 3.917, 15.914], [-0.277, 3.872, 14.036], [3.888, 0.28, 6.378], [4.923, 3.544, 5.8], [3.464, 8.802, 9.296], [9.679, 10.195, 7.655], [7.458, 7.43, 15.77], [2.536, 2.401, 21.396], [-0.19, 2.393, 21.591], [3.94, 7.642, 21.886], [2.568, 0.644, 23.347], [7.82, 0.645, 23.347], [0.567, 7.637, 16.752], [6.274, -0.104, 19.257], [-0.196, 5.889, 21.595], [7.814, 4.144, 23.362], [9.375, 2.56, 17.274], [3.881, 4.18, 19.678], [7.989, 9.356, 13.685], [1.137, 1.483, 18.418], [9.187, 4.14, 21.886], [2.564, 4.141, 23.357], [0.129, 0.638, 23.406], [2.521, 7.566, 15.956], [2.527, 5.887, 21.399], [4.988, 4.602, 15.368], [7.777, 5.887, 21.401], [8.429, 6.022, 19.118], [7.786, 2.403, 21.401], [-0.19, 9.388, 21.587], [3.554, 0.492, 19.691], [1.236, 3.793, 19.373], [1.277, 2.392, 22.978], [7.816, 7.64, 23.352], [9.6, 6.247, 17.524], [5.375, 7.647, 23.416], [6.653, 5.814, 14.997], [7.727, 9.458, 15.729], [0.884, 1.483, 13.966], [3.988, 2.151, 17.682], [3.94, 4.144, 21.886], [6.528, 2.395, 22.983], [5.056, 9.392, 21.594], [9.96, 8.911, 15.576], [9.186, 0.674, 19.774], [1.536, 7.202, 18.686], [1.103, 9.403, 17.726], [9.148, 4.205, 19.73], [6.599, 0.868, 12.562], [0.125, 7.641, 23.411], [10.032, 2.434, 19.224], [5.38, 0.644, 23.409], [9.192, 7.638, 21.883], [5.373, 4.144, 23.415], [7.977, 9.419, 19.31], [3.946, 0.645, 21.882], [2.564, 7.64, 23.354], [6.524, 5.893, 22.986], [5.061, 2.396, 21.593], [5.156, 0.439, 17.847], [5.053, 5.895, 21.6], [2.508, 9.08, 19.121], [2.534, 9.391, 21.398], [5.318, 6.305, 19.323], [2.309, 5.401, 18.737], [4.982, 7.059, 14.545], [1.276, 9.388, 22.978], [9.193, 7.753, 19.812], [7.786, 9.391, 21.399], [2.741, 2.32, 19.256], [0.122, 4.139, 23.412], [9.197, 0.64, 21.881], [6.526, 9.392, 22.98], [3.823, 9.389, 17.644], [6.808, 7.554, 19.046], [1.272, 5.888, 22.982], [3.874, 7.642, 19.802], [3.818, 9.04, 15.566], [9.537, 7.54, 13.626], [0.376, 0.512, 16.184], [10.071, 4.621, 16.081], [1.461, 6.884, 11.385], [0.31, 6.396, 15.093], [6.704, 5.006, 18.604], [5.739, 9.939, 16.077], [9.962, 6.262, 11.871], [6.637, 1.932, 17.258], [8.845, 4.441, 11.983], [5.371, 3.81, 17.316], [2.5, -0.151, 15.205], [2.998, 5.584, 15.094], [8.513, 9.788, 17.483], [8.363, 1.097, 15.429], [2.151, 1.878, 11.268], [2.08, 10.274, 12.671], [3.957, 9.018, 13.417], [1.728, 4.83, 16.879], [4.164, 5.828, 17.773]]}, "notes_on_the_results": {"known_limit": "Where our DFT code holds a lanthanide's 4f shell in the core, it uses pslibrary's PAW files with an added f projector. That projector was set by agreement with VASP, so a repeat in VASP isn't wholly independent. "}, "run_times": ["melt and quench of 2 cells with the learned potential PET-MAD, 64 runs (164 atoms): 2,642 to 5,636 s each on 4 vCPUs (AMD EPYC, Intel Xeon).", "r²SCAN relaxation in our DFT code, 128 runs (164 atoms): 145 to 1,518 s each on 16 vCPUs (AMD EPYC, Intel Xeon).", "HSE06 single point in our DFT code, 4 runs (164 atoms): 459 to 726 s each on 16 vCPUs (AMD EPYC)."]}